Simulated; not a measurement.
{"material": "amorphous Zr₄₉Y₃₁Hf₂₀ oxynitride with 11% N", "family": "amorphous high-κ oxides", "design": {"base": "Zr", "second": "Y", "second_percent": 31, "third": "Hf", "third_percent": 20, "fourth": null, "fourth_percent": 0, "nitrogen": 11}, "nominal_atomic_percent": {"Hf": 7.28, "N": 7.0, "O": 56.62, "Y": 11.28, "Zr": 17.83}, "method": "The learned potential PET-MAD-S 1.6 cooled 6 melts of about 99 atoms (starting temperature 4000 to 4500 K) at 93 to 270 K/ps, with its pressure corrected to DFT's, to 45% of their starting temperature, and then to 300 K in a few ps. r²SCAN+rVV10 then relaxed each glass's atoms and volume at 0 K. Springs kept the hot anions from pairing. So fast a quench leaves more disorder than a real glass has, and the composition may really crystallise or unmix. VASP then calculated the cells in r²SCAN+rVV10 at one k-point, without spin. A cell counts as relaxed if no force is over 0.15 eV/Å. A learned potential proposes how the ions follow a strain or a field, and directions in which it slides are pinned. That can leave one cell's modulus a fifth too high. The moduli are Voigt's averages, an upper bound. Neighbours are counted within 1.32 times the cation's usual distance to its three nearest anions, and their means are over the cations. The mean bond length averages each kind of bond's median. The formation energy is from the elements' crystals and molecules, whose runs had their own cutoff and k-meshes, with no correction. The electrons' responses are plain r²SCAN's. The spectrum is of independent electrons on a finer mesh, with the empty bands raised by HSE06's shift. Tauc's line is fitted where α is 30,000 to 200,000 per cm, and no gap is given where it ends well below the cells' lowest transitions. The index is at 633 nm, from ε∞ in a finite field, with that spectrum's dispersion.", "check_against_measurements": {"summary": "Against measurements on dense films and bulk glasses of oxides and oxynitrides, this method's mean error, and its root-mean-square error in a change, were: density 1% low and 5% (45 cases); Young's modulus 18% low and 21% (29 cases); index 1% high and 3% (34 cases); dielectric constant κ 3% low and 37% (76 cases); Tauc gap 13% low and 23% (31 cases, and 1 with no value). Over amorphous materials of all sorts, they were 1% high and 2% for 50 bond lengths, and 1% high and 13% for 53 coordination numbers. No formation energy or thermal conductivity was compared.", "properties": {"density": {"bar": "met", "least_change_taken_as_resolved": "12%"}, "Young's modulus": {"bar": "missed, with an error in a change of 21% (23% among films), against a bar of 11% and 64% for predicting no change", "least_change_taken_as_resolved": "26%"}, "refractive index": {"bar": "missed, with an error in a change of 4.1% among films, against a bar of 3.5% and 19% for predicting no change", "least_change_taken_as_resolved": "7%"}, "dielectric constant κ": {"bar": "missed, with an error in a change of 37% (45% among films), against a bar of 15% and 90% for predicting no change", "least_change_taken_as_resolved": "57%"}, "Tauc gap": {"bar": "missed, with an error in a change of 23%, against a bar of 9% and 39% for predicting no change", "least_change_taken_as_resolved": "26%"}, "mean bond length": {"bar": "missed, with an error in a change of 2.7% among films, against a bar of 2% and 22% for predicting no change", "least_change_taken_as_resolved": "4%"}, "mean coordination number": {"bar": "missed, with an error in a change of 13% (15% among films), against a bar of 10% and 69% for predicting no change", "least_change_taken_as_resolved": "17%"}}}, "known_limit": "In the comparison with measurements, five of nine films with much La or Zr had a calculated κ of 1.6 to 1.8 times the measured one, though two of LaLuO₃ had a third too little. So a rise in κ that comes from adding either may not be real.", "density_g_per_cm3": {"mean": 6.1, "standard_error": 0.082, "cells": 6}, "youngs_modulus_gpa": {"mean": 123.461, "standard_error": 5.258, "cells": 6}, "refractive_index": {"mean": 2.193, "standard_error": 0.013, "cells": 4}, "static_dielectric_constant": {"mean": 23.155, "standard_error": 1.072, "cells": 4}, "tauc_gap_ev": {"mean": 3.82, "standard_error": 0.072, "cells": 4}, "mean_coordination": {"mean": 6.259, "standard_error": 0.061, "cells": 6}, "mean_bond_length_angstrom": {"mean": 2.188, "standard_error": 0.006, "cells": 6}, "formation_energy_ev_per_atom": {"mean": -3.485, "standard_error": 0.007, "cells": 6}, "reuss_lower_bound_on_youngs_modulus_gpa": 111.254, "neighbours": {"Hf": {"N": {"number": 0.767, "median_distance_angstrom": 2.093}, "O": {"number": 5.349, "median_distance_angstrom": 2.105}}, "N": {"Hf": {"number": 0.805, "median_distance_angstrom": 2.093}, "Y": {"number": 0.854, "median_distance_angstrom": 2.454}, "Zr": {"number": 2.293, "median_distance_angstrom": 2.129}}, "O": {"Hf": {"number": 0.682, "median_distance_angstrom": 2.105}, "Y": {"number": 1.223, "median_distance_angstrom": 2.315}, "Zr": {"number": 1.626, "median_distance_angstrom": 2.127}}, "Y": {"N": {"number": 0.522, "median_distance_angstrom": 2.454}, "O": {"number": 6.149, "median_distance_angstrom": 2.315}}, "Zr": {"N": {"number": 0.887, "median_distance_angstrom": 2.129}, "O": {"number": 5.17, "median_distance_angstrom": 2.127}}}, "spectrum": {"note": "Near and below the gap it includes the defect states that so fast a quench leaves.", "photon_energy_ev": [2.8, 3.3, 3.8, 4.3, 4.8, 5.3, 5.8, 6.3, 6.8], "epsilon_2": [0.0, 0.0, 0.001, 0.23, 0.822, 1.534, 2.465, 3.491, 4.391]}, "notes_on_the_results": {"remarks": ["1 of the 6 melts showed Bragg peaks at first, and ended amorphous only when cooled again, faster.", "HSE06's highest filled and lowest empty levels at Γ, which may be a defect's, lie 4.01, 4.15, 3.92, 3.86 eV apart in the cells. It puts the six levels on each side of the gap 0.93 eV further apart, on average, than r²SCAN does.", "Tauc's line is fitted to the cells' mean r²SCAN spectrum of independent electrons, raised by that much, where α is 30,000 to 200,000 cm⁻¹. α first reaches 10,000 cm⁻¹ at 4.20 eV and 100,000 cm⁻¹ at 4.95 eV.", "The cells' own indices are 2.230, 2.187, 2.181, 2.172, and those cells' mean density is 6.198 g/cm³."]}, "run_times": ["melt and quench on the learned potential PET-MAD-S 1.6 (with VASP's single points, to correct its pressure), 6 runs (99 atoms): 6,630 to 11,211 s each on 4 vCPUs (AMD EPYC).", "r²SCAN+rVV10 relaxation in VASP, 6 runs (99 atoms): 429 to 625 s each on 16 vCPUs (AMD EPYC, Intel Xeon).", "r²SCAN response to a field in VASP, 4 runs (99 atoms): 1,592 to 2,504 s each on 16 vCPUs (AMD EPYC, Intel Xeon).", "r²SCAN+rVV10 force constants in VASP, 4 runs (99 atoms): 523 to 747 s each on 16 vCPUs (AMD EPYC).", "r²SCAN+rVV10 elastic constants in VASP, 6 runs (99 atoms): 1,106 to 1,250 s each on 16 vCPUs (AMD EPYC).", "HSE06 levels in VASP, 4 runs (99 atoms): 286 to 397 s each on 16 vCPUs (AMD EPYC).", "r²SCAN optical spectrum in VASP, 4 runs (99 atoms): 578 to 1,502 s each on 16 vCPUs (AMD EPYC, Intel Xeon)."]}